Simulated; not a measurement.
{"formula": "YCuSnSe2S", "space_group": "Cmcm", "property": "electric field gradients and quadrupole couplings", "method": {"name": "r²SCAN", "program": "dft", "known_error": "In our tests on 74 crystals, 83 quadrupole couplings of various elements lay typically 10% from the measured ones, and within 25% four times in five, though small ones can be far off."}, "notes": ["The gradients are for atoms at rest. Vzz is the tensor's principal value of largest size. A coupling is the size of eQVzz/h, for the isotope's tabulated quadrupole moment Q (Stone, IAEA, INDC(NDS)-0833, 2021).", "Spin–orbit coupling is left out, which can move the gradients at and beside Sn. In our tests it moved some heavy elements' by next to nothing, and Bi's in Bi₂Se₃ by over half.", "The remaining notes are on the crystal's structure and ground state.", "r²SCAN puts Cu's and Ag's filled d levels too high, so such a compound's gap is typically 0.6 to 1.1 eV too narrow, and can close."], "caution": "Some of these results are doubtful; see the notes after them.", "values": {"sites": {"Y": {"Vzz_1e21_V_per_m2": -2.18, "asymmetry": 0.27}, "Cu": {"Vzz_1e21_V_per_m2": 0.53, "asymmetry": 0.14, "Vzz_axis": "along c", "isotope": "63Cu", "quadrupole_coupling_size_MHz": 2.84, "highest_NQR_line_MHz": 1.42}, "Sn": {"Vzz_1e21_V_per_m2": -4.24, "asymmetry": 0.15}, "Se": {"Vzz_1e21_V_per_m2": -4.16, "asymmetry": 0.94}, "S": {"Vzz_1e21_V_per_m2": -6.14, "asymmetry": 0.62, "isotope": "33S", "quadrupole_coupling_size_MHz": 10.3, "highest_NQR_line_MHz": 5.48}}}, "structure": {"cell": {"a": 3.982, "b": 13.291, "c": 10.252}, "sites": [["Y", "4a", 0, 0, 0], ["Cu", "4c", 0, 0.4762, 0.25], ["Sn", "4c", 0, 0.7471, 0.25], ["Se", "8f", 0, 0.3556, 0.0689], ["S", "4c", 0, 0.0743, 0.25]], "relaxed_in": "r²SCAN", "starting_structure": "a calculated one from the Open Quantum Materials Database"}, "ground_state": {"method": "r²SCAN", "program": "dft", "energy_above_hull_meV_per_atom": 67, "magnetic_order": "none"}, "notes_on_the_results": {"notes": ["By Löwdin's projections, Cu's d orbitals hold 9.78 electrons, and dxy + dx²−y² − (dxz + dyz)/2 − dz² is +0.02, with z along the axis of Vzz. These counts move charge from anions to cations, so they compare only between sites with like neighbours, and to about 0.03 electron. A positive imbalance makes Vzz more positive, but uneven p orbitals, which aren't counted, often outweigh it.", "Where the asymmetry is near 1, Vzz's sign and axis say little."]}, "run_times": {"this_property": ["r²SCAN single point with electric field gradients (12 atoms, 180 k-points): 30 s on 4 vCPUs (AMD EPYC).", "r²SCAN single point (12 atoms, 180 k-points): 37 s on 4 vCPUs (AMD EPYC).", "Together these used 4.5 vCPU-minutes."]}}